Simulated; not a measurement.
{"formula": "Rb2CePuSe4", "space_group": "P2/m", "property": "effective masses", "method": {"name": "r²SCAN+rVV10 without spin–orbit coupling or phonons, as the bare bands' conductivity masses, averaged over each edge's carriers at 300 K", "program": "The DFT code and BoltzTraP2 26.3.1"}, "notes": ["A carrier's mass is the harmonic mean over directions.", "The distance to the next band is the least at one k-point, among the states within 0.1 eV of the edge.", "A density-of-states mass is that of one band with both spins which would hold as many carriers.", "The moments are held in their order, which a real crystal may have lost at 300 K. Another order, even of nearly the same energy, can halve or double a heavy mass.", "Values are capped at 50 mₑ. A heavier mass is only rough, and the interpolation's noise can make it far too light.", "In reality an actinide's 5f bands are much changed by spin–orbit coupling and by correlation, which are left out, so the figures for any edge that is made of them are only a rough guide.", "Coordinates of k are in the reciprocal axes of the conventional cell.", "The remaining notes are on the crystal's structure and ground state.", "r²SCAN leaves the 4f electron of trivalent Ce at the Fermi level, which can make an insulator a metal. A partly filled 4f shell has several states in r²SCAN, and a calculation can end in one that is up to 0.1 eV per atom above the lowest.", "A partly filled 5f shell has several states in r²SCAN, and a calculation can end in one that is up to 0.1 eV per atom above the lowest, with another gap and another ranking of the magnetic orders.", "r²SCAN puts the filled 5f levels of plutonium too high and the empty ones too low, so the real gap may be much wider than r²SCAN's.", "r²SCAN+rVV10 can choose the wrong magnetic order, or give one to a crystal that really has none."], "caution": "Some of these results are doubtful; see the notes after them.", "values": {"electron_mass_mₑ": 12, "electron_masses_by_direction_mₑ": {"along b": 7.7, "at 2° from a": 9.6, "at 2° from the normal to the ab plane": "over 50"}, "electron_density_of_states_mass_mₑ": 7.5, "effective_density_of_conduction_states_at_300_K_per_cm3": 5.1e+20, "conduction_bottom_at": "zone-boundary point k = (0, 0.5, 0)", "distance_to_the_next_conduction_band_of_its_spin_eV": 0.0, "distance_to_the_conduction_bottom_of_the_other_spin_eV": 0.9, "hole_mass_mₑ": "over 50", "hole_masses_by_direction_mₑ": {"along b": 35, "along a": "over 50", "normal to the ab plane": "over 50"}, "hole_density_of_states_mass_mₑ": 16, "effective_density_of_valence_states_at_300_K_per_cm3": 1.6e+21, "valence_top_at": "zone-boundary point k = (0, 0.5, 0)", "distance_to_the_next_valence_band_of_its_spin_eV": 0.45, "distance_to_the_valence_top_of_the_other_spin_eV": 1.62}, "structure": {"cell": {"a": 7.565, "b": 4.348, "c": 8.256, "beta": 107.78}, "sites": [["Rb", "1a", 0, 0, 0], ["Rb", "1e", 0.5, 0.5, 0], ["Ce", "1f", 0, 0.5, 0.5], ["Pu", "1g", 0.5, 0, 0.5], ["Se", "2m", 0.2373, 0, 0.7025], ["Se", "2n", 0.2701, 0.5, 0.3003]], "relaxed_in": "r²SCAN+rVV10", "starting_structure": "a calculated one from the Alexandria database"}, "ground_state": {"method": "r²SCAN+rVV10", "program": "dft", "energy_above_hull_meV_per_atom": 0, "magnetic_order": "ferromagnetic", "kind_of_order_is_decided_in_this_method": false}, "notes_on_the_results": {"notes": ["Electrons, whose edge lies at the zone-boundary point k = (0, 0.5, 0): 7.66 mₑ along b, 9.60 at 2° from a and 67 at 2° from the normal to the ab plane, with a harmonic mean of 12.0. Their density-of-states mass, that of one band with both spins which would hold as many carriers as all their valleys do, is 7.47 mₑ. At the edge's own wavevector, the next band of its spin lies 0.07 eV higher. Among the states within 0.1 eV of the edge, that vertical distance falls to zero. The other spin's edge lies about 0.90 eV higher.", "Holes, whose edge lies at the zone-boundary point k = (0, 0.5, 0): 35.4 mₑ along b, 350 along a and 2100 normal to the ab plane, with a harmonic mean of 95. Their density-of-states mass, that of one band with both spins which would hold as many carriers as all their valleys do, is 15.8 mₑ. At the edge's own wavevector, the next band of its spin lies 0.52 eV lower. Among the states within 0.1 eV of the edge, that vertical distance falls to about 0.45 eV. The other spin's edge lies about 1.62 eV lower.", "HSE06 puts the conduction bottom at zone-boundary point k = (0.5, 0.5, −0.5), so the electrons' masses may differ from these.", "HSE06 puts the valence top at Γ, so the holes' masses may differ from these.", "The gap of these bands, 0.35 eV, is well under HSE06's, 2.22, so their edges may be other states than the real ones, or have other shapes.", "The conduction band may be cerium's 4f, which r²SCAN misplaces.", "The remaining notes are on the crystal's structure and ground state.", "The ground state's moments on plutonium are the spins alone, without the orbital moments that spin–orbit coupling brings. The real moments on plutonium, and their order, may be quite different, or they may vanish.", "The magnetic order is undecided, since the states that were compared may fill their orbitals differently.", "The electrons can settle in several states here, whose bands differ. The runs for r²SCAN+rVV10's bands were checked against the state that gives the energy, by their energy and their gap on its k-mesh.", "Some of the listed runs for the masses ended in other states, and their levels weren't used. Other starts or solvers were tried until one matched the ground state.", "A further r²SCAN+rVV10 start on the same structure and k-points, with the DFT code's light search for a lower state, ended at the same energy. That search tries few states, and is no full test of this one's stability, so there may be a lower one, with other bands.", "The r²SCAN+rVV10 runs with spin–orbit coupling give no gap here, since they weren't set up from these bands."], "on_the_method": {"known_error": "We have no test on magnets or on bands as narrow as its electrons' and holes', whose masses depend strongly on the functional, and whose real carriers often hop as small polarons."}}, "run_times": {"this_property": ["r²SCAN+rVV10 single point with band energies, 8 runs (8 atoms, 144 k-points, spin-polarised): from 2.6 min to 13 min (both of those: bands at 63 k-points) on 16 vCPUs, summing to 45 min.", "BoltzTraP2, band interpolation and Boltzmann transport (8 atoms, 4 bands, 323 irreducible k-points): 4 s on 16 vCPUs (AMD EPYC).", "Together these used 12 vCPU-hours."]}}